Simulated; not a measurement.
{"formula": "MgPtAu2", "space_group": "I-4m2", "property": "plasma frequency and Fermi velocity", "method": {"name": "r²SCAN", "program": "The DFT code and BoltzTraP2 26.3.1", "known_error": "In our tests on 28 metals, its plasma frequencies missed the measured ones by 13% in the median and were mostly too high, most of all in the magnets Fe and FeSn, at 1.7 and 2.6 times the measured."}, "notes": ["BoltzTraP2 interpolated the bands from 278 irreducible k-points. The sums over the Fermi surface are at 300 K, without spin–orbit coupling. The plasma frequency is Drude's, unscreened. All electrons are taken to have one mean free path λ, which isn't calculated. Correlations that make electrons heavier are left out."], "structure": {"cell": {"a": 4.038, "c": 8.112}, "sites": [["Mg", "2a", 0, 0, 0], ["Pt", "2c", 0, 0.5, 0.25], ["Au", "2b", 0, 0, 0.5], ["Au", "2d", 0, 0.5, 0.75]], "relaxed_in": "r²SCAN", "starting_structure": "a calculated one from the Alexandria database"}, "values": {"plasma_frequency_eV": 6.51, "rms_fermi_velocity_1e5_m_per_s": 10.8, "resistivity_times_mean_free_path_1e-16_ohm_m2": 12.7, "lowest_plasma_frequency_eV": 5.76, "highest_plasma_frequency_eV": 7.8, "resistivity_times_mean_free_path_along_best_axis_1e-16_ohm_m2": 8.73, "resistivity_times_mean_free_path_along_worst_axis_1e-16_ohm_m2": 16.4}, "ground_state": {"method": "r²SCAN", "program": "dft", "energy_above_hull_meV_per_atom": 45, "magnetic_order": "none"}, "notes_on_the_results": {"notes": ["The plasma frequency is 5.76 eV in the ab plane and 7.80 along c, with a root mean square of 6.51. On their own k-mesh, these sums have 0.23 states per eV and atom at the Fermi level.", "The resistivity times λ is 16.4 × 10⁻¹⁶ Ω m² in the ab plane and 8.73 along c, with a harmonic mean of 12.7.", "The remaining notes are on the crystal's structure and ground state.", "The crystal lies 45 meV per atom above another structure of this formula, one from Alexandria in space group P4/mmm."]}, "run_times": {"this_property": ["r²SCAN single point with band energies, 3 runs (4 atoms, 800 k-points): from 14 s (bands at 105 k-points) to 20 s (bands at 320 k-points) on 4 vCPUs (AMD EPYC), summing to 51 s.", "BoltzTraP2, band interpolation and Boltzmann transport, 2 runs (4 atoms, 3 bands): 6 s (278 irreducible k-points) and 7 s (105 irreducible k-points) on 4 vCPUs (AMD EPYC).", "Together these used 4.3 vCPU-minutes."]}}